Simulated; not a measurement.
{"formula": "Ba4AuGa", "space_group": "C2/c", "property": "Mössbauer parameters", "of": {"nucleus": "197Au"}, "method": {"name": "r²SCAN", "program": "dft", "known_error": "Those of linear gold(I) were 11 to 38% too small, and those of square-planar gold(III) up to 1.9 mm/s off, most of all where the measured one is near zero. These runs use the DFT code's usual PAW data, as the ground state did."}, "notes": ["The hyperfine field rests on the calculated magnetic order, leaves out its orbital and dipolar parts, which can be as large, and isn't given as a value. It has hardly been tested at this nucleus, and may be several times off.", "Spin–orbit coupling is left out, which can move the gradients at and beside Au. In our tests it moved some heavy elements' by next to nothing, and Bi's in Bi₂Se₃ by over half.", "The gradients are those of the magnetic state, whose order, uneven filling of the orbitals or slight distortion can give a site a gradient or an asymmetry that the structure's symmetry forbids.", "Where the asymmetry is near 1, the signs and Vzz's axis say little.", "The line was fitted to shifts from −1.47 to +2.45 mm/s, so one outside that range may be further off.", "The remaining notes are on the crystal's structure and ground state.", "r²SCAN can give a metal moments that are too large, or that the real one lacks, and can choose the wrong order."], "caution": "The crystal's structure or ground state is in some doubt; see the notes after the results.", "structure": {"cell": {"a": 10.691, "b": 15.518, "c": 7.854, "beta": 126.62}, "sites": [["Ba", "8f", 0.1245, 0.1839, 0.0928], ["Ba", "8f", 0.2013, 0.4469, 0.267], ["Au", "4e", 0, -0.0007, 0.25], ["Ga", "4e", 0, 0.6334, 0.25]], "relaxed_in": "r²SCAN", "starting_structure": "a calculated one from the Alexandria database"}, "values": {"sites": {"Au": {"isomer_shift_mm_per_s": null, "quadrupole_splitting_mm_per_s": 2.32, "Vzz_1e21_V_per_m2": 19.3, "asymmetry": 0.93, "Vzz_axis": "at 22° to its shortest bond (to Ba)", "contact_hyperfine_field_T": null}}}, "ground_state": {"method": "r²SCAN", "program": "dft", "energy_above_hull_meV_per_atom": 52, "magnetic_order": "ferromagnetic", "kind_of_order_is_decided_in_this_method": false}, "notes_on_the_results": {"notes": ["The parameters are for atoms at rest. Velocities are for the γ ray of 77.3 keV. The splitting has the sign of eQVzz, for the ground level's tabulated quadrupole moment Q of +547 mb (Stone, IAEA, INDC(NDS)-0833, 2021).", "At Au the isomer shift comes out as +7.44 mm/s.", "At Au the calculation gives a contact hyperfine field of +58.1 T, counted as positive along the crystal's net spin moment.", "The isomer shift is against a source in Pt, from the density at the nucleus by a straight line that is fitted to the measured shifts of 12 sites. It misses those by nearly a fifth of their range, so the shift isn't given as a value.", "The remaining notes are on the crystal's structure and ground state.", "Another structure of this formula, one from Alexandria in space group P4/mmm, lies 27 meV per atom below the crystal.", "The magnetic order is undecided, since no order with opposed spins was tried."]}, "run_times": {"this_property": ["r²SCAN single point with electric field gradients (12 atoms, 360 k-points, spin-polarised): 5.3 min on 16 vCPUs (Intel Xeon).", "r²SCAN single point with electric field gradients on a coarser k-mesh as a check (12 atoms, 168 k-points, spin-polarised): 3.3 min on 16 vCPUs (Intel Xeon).", "Together these used 2.3 vCPU-hours."]}}